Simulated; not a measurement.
{"formula": "Rb2AgVTe4", "space_group": "Fddd", "property": "electric field gradients and quadrupole couplings", "method": {"name": "r²SCAN+rVV10", "program": "dft", "known_error": "In our tests on 74 crystals, 83 quadrupole couplings of various elements lay typically 10% from the measured ones, and within 25% four times in five, though small ones can be far off."}, "notes": ["The gradients are for atoms at rest. Vzz is the tensor's principal value of largest size. A coupling is the size of eQVzz/h, for the isotope's tabulated quadrupole moment Q (Stone, IAEA, INDC(NDS)-0833, 2021).", "Spin–orbit coupling is left out, which can move the gradients at and beside Te. In our tests it moved some heavy elements' by next to nothing, and Bi's in Bi₂Se₃ by over half.", "The remaining notes are on the crystal's structure and ground state.", "r²SCAN+rVV10 puts Cu's and Ag's filled d levels too high, so such a compound's gap is typically 0.6 to 1.1 eV too narrow, and can close."], "structure": {"origin_choice": 2, "cell": {"a": 6.303, "b": 14.333, "c": 25.28}, "sites": [["Rb", "16g", 0.125, 0.125, 0.4414], ["Ag", "8a", 0.125, 0.125, 0.125], ["V", "8b", 0.125, 0.125, 0.625], ["Te", "32h", 0.0942, 0.2717, 0.9346]], "relaxed_in": "r²SCAN+rVV10", "starting_structure": "a calculated one, made by putting other elements into a structure from the Materials Project or the Crystallography Open Database and relaxing it with the learned potential PET-OMat"}, "values": {"sites": {"Rb": {"Vzz_1e21_V_per_m2": 1.05, "asymmetry": 0.45, "isotope": "87Rb", "quadrupole_coupling_size_MHz": 3.38, "highest_NQR_line_MHz": 1.75}, "Ag": {"Vzz_1e21_V_per_m2": -3.38, "asymmetry": 0.24}, "V": {"Vzz_1e21_V_per_m2": 1.38, "asymmetry": 0.66, "Vzz_axis": "along a", "isotope": "51V", "quadrupole_coupling_size_MHz": 1.73, "highest_NQR_line_MHz": 0.354}, "Te": {"Vzz_1e21_V_per_m2": -12.6, "asymmetry": 0.65}}}, "ground_state": {"method": "r²SCAN+rVV10", "program": "dft", "energy_above_hull_meV_per_atom": 37, "magnetic_order": "none"}, "notes_on_the_results": {"notes": ["By Löwdin's projections, V's d orbitals hold 3.86 electrons, and dxy + dx²−y² − (dxz + dyz)/2 − dz² is +0.05, with z along the axis of Vzz. These counts move charge from anions to cations, so they compare only between sites with like neighbours, and to about 0.03 electron. A positive imbalance makes Vzz more positive, but uneven p orbitals, which aren't counted, often outweigh it."]}, "run_times": {"this_property": ["r²SCAN+rVV10 single point with electric field gradients (16 atoms, 80 k-points): 38 s on 16 vCPUs (Intel Xeon).", "r²SCAN+rVV10 single point (16 atoms, 80 k-points): 33 s on 16 vCPUs (Intel Xeon).", "Together these used 19 vCPU-minutes."]}}